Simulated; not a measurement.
{"formula": "VGaAl2", "space_group": "I4/mmm", "property": "plasma frequency and Fermi velocity", "method": {"name": "r²SCAN", "program": "The DFT code and BoltzTraP2 26.3.1", "known_error": "In our tests on 28 metals, its plasma frequencies missed the measured ones by 13% in the median and were mostly too high, most of all in the magnets Fe and FeSn, at 1.7 and 2.6 times the measured."}, "notes": ["BoltzTraP2 interpolated the bands from 2266 irreducible k-points. The sums over the Fermi surface are at 300 K, without spin–orbit coupling. The plasma frequency is Drude's, unscreened. All electrons are taken to have one mean free path λ, which isn't calculated. Correlations that make electrons heavier are left out."], "structure": {"cell": {"a": 3.726, "c": 8.302}, "sites": [["V", "2a", 0, 0, 0], ["Ga", "2b", 0, 0, 0.5], ["Al", "4d", 0, 0.5, 0.25]], "relaxed_in": "r²SCAN", "starting_structure": "a calculated one from the Alexandria database"}, "values": {"plasma_frequency_eV": 1.56, "rms_fermi_velocity_1e5_m_per_s": 3.27, "resistivity_times_mean_free_path_1e-16_ohm_m2": 78.0, "lowest_plasma_frequency_eV": 1.24, "highest_plasma_frequency_eV": 1.7, "resistivity_times_mean_free_path_along_best_axis_1e-16_ohm_m2": 71.3, "resistivity_times_mean_free_path_along_worst_axis_1e-16_ohm_m2": 95.9}, "ground_state": {"method": "r²SCAN", "program": "dft", "energy_above_hull_meV_per_atom": 2, "magnetic_order": "none"}, "notes_on_the_results": {"notes": ["The plasma frequency is 1.70 eV in the ab plane and 1.24 along c, with a root mean square of 1.56. On their own k-mesh, these sums have 0.13 states per eV and atom at the Fermi level.", "The resistivity times λ is 71.3 × 10⁻¹⁶ Ω m² in the ab plane and 95.9 along c, with a harmonic mean of 78.0."]}, "run_times": {"this_property": ["r²SCAN single point with band energies, 6 runs (4 atoms, 864 k-points): from 10 s (bands at 153 k-points) to 17 s (bands at 320 k-points) on 4 vCPUs (AMD EPYC), summing to 80 s.", "r²SCAN single point with band energies (4 atoms, 864 k-points, bands at 2,266 k-points): 9 s on 16 vCPUs (AMD EPYC).", "BoltzTraP2, band interpolation and Boltzmann transport, 4 runs (4 atoms): from 4 s (4 bands, 153 irreducible k-points) to 34 s (5 bands, 2,266 irreducible k-points) on 4 vCPUs (AMD EPYC), summing to 49 s.", "Together these used 11 vCPU-minutes."]}}